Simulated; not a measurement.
{"formula": "BaNb8O14", "space_group": "Pbam", "property": "surface energy and band edges", "of": {"face": "(1 1 0)", "terminations": ["half a plane of Ba2O2, with Nb at 0.31 Å beneath it as cut", "half a plane of Ba2O2, with Nb at 0.31 Å beneath it as cut"]}, "method": {"name": "r²SCAN on a slab, with HSE06 for the band edges that are marked so", "program": "dft", "known_error": "In our tests on ten faces, ionisation energies were on average 0.4 eV off in HSE06 and 0.8 in r²SCAN, and up to 1.1 and 1.7 too low (MgO), and seven faces' affinities 0.3 and 0.4 eV off on average, and up to 0.9 and 1.2; the surface energy is untested."}, "notes": ["The band edges given are the crystal's own.", "The surface stress is rough: in our test on one face of a metal, it went from 0.8 to 1.9 N/m with the mesh and the thickness.", "The cut leaves half of one plane on each side, and a face that ends in a whole plane can have very different values.", "The cut breaks 12.1 Ba–O (2.78 to 2.93 Å) and 9.7 Nb–O (2.01 to 2.18 Å) bonds per nm², for the two new faces together.", "The slab's two sides end in the same planes, but their atoms may lie differently, so its energy and stress are their means, and any pair of numbers has one for each.", "The slab is bare and stoichiometric. A learned potential (PET-OMat) chose its cut and starting positions, from which r²SCAN relaxed it, with its middle held. A reconstruction may have been missed."], "caution": "Some of these results are doubtful; see the notes after them.", "structure": {"cell": {"a": 9.378, "b": 10.283, "c": 5.956}, "sites": [["Ba", "2a", 0, 0, 0], ["Nb", "4g", 0.119, 0.3351, 0], ["Nb", "4h", 0.1184, 0.8367, 0.5], ["Nb", "8i", 0.1238, 0.5763, 0.2311], ["O", "2b", 0, 0, 0.5], ["O", "2d", 0, 0.5, 0.5], ["O", "4g", 0.2431, 0.1553, 0], ["O", "4h", 0.2305, 0.6788, 0.5], ["O", "8i", 0.0063, 0.7534, 0.2477], ["O", "8i", 0.2435, 0.9126, 0.2508]], "relaxed_in": "r²SCAN", "starting_structure": "a calculated one from the Materials Project", "slab": {"atoms": 138, "thickness_A": 20.8, "surface_cell": {"a": 5.96, "b": 13.92, "gamma": 90.0}}}, "values": {"mean_surface_energy_J_per_m2": 1.32, "ionisation_energy_eV": [3.64, 3.85], "electron_affinity_eV": [3.31, 3.52], "ionisation_energy_hse06_eV": [3.95, 4.22], "electron_affinity_hse06_eV": [3.09, 3.35], "work_function_eV": [3.39, 3.6], "mean_tensile_surface_stress_averaged_over_directions_N_per_m": -0.4, "outer_atoms_move_out_from_slab_middle_A": [{"Ba": -0.14, "O": -0.1}, {"Ba": -0.13, "O": 0.67}]}, "ground_state": {"method": "r²SCAN", "program": "dft", "energy_above_hull_meV_per_atom": 0, "magnetic_order": "none"}, "notes_on_the_results": {"notes": ["The slab has no gap, because its faces have states of their own or charge passes between them. Moments or a larger reconstruction could open a gap and lower the energy.", "HSE06 was run on a mesh that is coarse for a slab with no gap, so its band edges are less sure.", "Another cut of this face gives 1.33 J/m², as the mean of its two sides.", "The remaining notes are on the crystal's structure and ground state.", "In r²SCAN, a gap as narrow as this crystal's is often half the real one, or less."]}, "run_times": {"this_property": ["The learned potential PET-OMat, first guess at the structure, which DFT may not use (46 atoms): 11 s on 4 vCPUs (AMD EPYC).", "The learned potential PET-OMat, screening and relaxations of candidate slabs, 4 runs: from 2.8 min (at most 128 atoms, 1 face) to 8.4 min (at most 200 atoms, 8 faces) on 16 vCPUs, summing to 18 min.", "r²SCAN single point, 14 runs: from 23 s (46 atoms, 75 k-points) to 23 min (138 atoms, 15 k-points, cell with vacuum) on 16 vCPUs, summing to 90 min.", "r²SCAN single point, 5 runs (138 atoms, cell with vacuum): from 14 min (40 k-points) to 19 min (60 k-points) on 32 vCPUs (AMD EPYC), summing to 80 min.", "r²SCAN single point (46 atoms, 6 k-points, cell with vacuum): 87 s on 4 vCPUs (AMD EPYC).", "r²SCAN relaxation in a fixed cell, 11 runs (cell with vacuum): from 4.3 min (46 atoms, 12 k-points, 8 steps) to 2.0 h (138 atoms, 28 k-points, 9 steps) on 16 vCPUs, summing to 8.6 h.", "HSE06 single point with band energies (46 atoms, 45 k-points, bands at 1 k-point): 8.6 min on 32 vCPUs (Intel Xeon).", "HSE06 single point, 4 runs: from 6.8 min (46 atoms, 45 k-points) to 1.8 h (92 atoms, 8 k-points, cell with vacuum) on 32 vCPUs, summing to 4.5 h.", "HSE06 single point (46 atoms, 6 k-points, cell with vacuum): 9.4 min on 16 vCPUs (AMD EPYC).", "r²SCAN single point with band energies, 2 runs: 32 s (46 atoms, 45 k-points, bands at 1 k-point) and 8.0 min (92 atoms, 15 k-points, bands at 18 k-points, cell with vacuum) on 16 vCPUs.", "Together these used 364 vCPU-hours.", "These runs were for 4 cuts of its faces together."]}}